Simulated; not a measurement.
{"formula": "Mg2ZrTiN4", "space_group": "P2/m", "property": "infrared spectrum", "method": {"name": "r²SCAN, from the harmonic vibrations at Γ and the Born charges", "program": "dft", "known_error": "In our tests of r²SCAN on 200 measured infrared and Raman lines of 41 crystals, half of the frequencies were within 1.6% and nine in ten within 7%, soft ones worst, but no intensity was compared with a measurement."}, "notes": ["By symmetry, the optical modes are 4Ag + 2Bg, seen in Raman spectra alone; and 5Au + 10Bu, seen in infrared spectra alone.", "Only a few kinds of bond are examined in naming a mode's motion, so it may also stretch others.", "The lines are at their harmonic, transverse frequencies, and a negative one is imaginary. Stability away from Γ wasn't calculated. Intensities are areas, averaged over directions and for a mole of the formula as it's written. A relative one has the largest as 100, and is null where symmetry forbids the line. Brackets give the direction of the field that is absorbed. Only the main shares of the kinetic energy are given."], "caution": "Some of these results are doubtful; see the notes after them.", "values": {"infrared_active_lines": 15, "strongest_line_cm-1": null, "as_calculated_for_the_unstable_structure": {"strongest_line_cm-1": null, "its_intensity_km_per_mol": null, "total_intensity_km_per_mol": 17425, "highest_polar_longitudinal_frequency_cm-1": 693, "lines": [{"frequency_cm-1": -190, "symmetry": "Au (∥ b)", "relative_intensity": 100, "raman_active": false, "kinetic_energy": "Ti 62%, N 34%", "motion": "stretches Ti–N"}, {"frequency_cm-1": 62, "symmetry": "Bu (⊥ b)", "relative_intensity": 88, "raman_active": false, "kinetic_energy": "Ti 32%, N 30%, Zr 23%", "motion": "stretches Ti–N"}, {"frequency_cm-1": 131, "symmetry": "Bu (⊥ b)", "relative_intensity": 23, "raman_active": false, "kinetic_energy": "Ti 38%, Zr 37%"}, {"frequency_cm-1": 183, "symmetry": "Au (∥ b)", "relative_intensity": 13, "raman_active": false, "kinetic_energy": "Zr 57%, Mg 29%"}, {"frequency_cm-1": 242, "symmetry": "Bu (⊥ b)", "relative_intensity": 42, "raman_active": false, "kinetic_energy": "Mg 70%, N 16%"}, {"frequency_cm-1": 252, "symmetry": "Au (∥ b)", "relative_intensity": 13, "raman_active": false, "kinetic_energy": "Mg 94%"}, {"frequency_cm-1": 297, "symmetry": "Au (∥ b)", "relative_intensity": 54, "raman_active": false, "kinetic_energy": "Mg 50%, N 36%"}, {"frequency_cm-1": 297, "symmetry": "Bu (⊥ b)", "relative_intensity": 55, "raman_active": false, "kinetic_energy": "Mg 60%, N 38%"}, {"frequency_cm-1": 314, "symmetry": "Bu (⊥ b)", "relative_intensity": 37, "raman_active": false, "kinetic_energy": "Mg 41%, N 37%"}, {"frequency_cm-1": 364, "symmetry": "Bu (⊥ b)", "relative_intensity": 32, "raman_active": false, "kinetic_energy": "Mg 68%, N 19%"}, {"frequency_cm-1": 393, "symmetry": "Bg", "relative_intensity": null, "raman_active": true, "kinetic_energy": "N 100%", "motion": "stretches Ti–N"}, {"frequency_cm-1": 399, "symmetry": "Ag", "relative_intensity": null, "raman_active": true, "kinetic_energy": "N 100%", "motion": "stretches Ti–N"}, {"frequency_cm-1": 433, "symmetry": "Bu (⊥ b)", "relative_intensity": 14, "raman_active": false, "kinetic_energy": "N 45%, Mg 43%"}, {"frequency_cm-1": 447, "symmetry": "Au (∥ b)", "relative_intensity": 27, "raman_active": false, "kinetic_energy": "N 93%", "motion": "stretches Zr–N"}, {"frequency_cm-1": 471, "symmetry": "Bu (⊥ b)", "relative_intensity": 7, "raman_active": false, "kinetic_energy": "Ti 42%, Mg 32%, Zr 16%"}, {"frequency_cm-1": 501, "symmetry": "Bu (⊥ b)", "relative_intensity": 10, "raman_active": false, "kinetic_energy": "N 52%, Zr 19%, Mg 15%", "motion": "stretches Zr–N"}, {"frequency_cm-1": 519, "symmetry": "Ag", "relative_intensity": null, "raman_active": true, "kinetic_energy": "N 100%", "motion": "stretches Zr–N"}, {"frequency_cm-1": 521, "symmetry": "Bg", "relative_intensity": null, "raman_active": true, "kinetic_energy": "N 100%", "motion": "stretches Zr–N"}, {"frequency_cm-1": 600, "symmetry": "Bu (⊥ b)", "relative_intensity": 5, "raman_active": false, "kinetic_energy": "N 96%", "motion": "stretches Zr–N"}, {"frequency_cm-1": 634, "symmetry": "Ag", "relative_intensity": null, "raman_active": true, "kinetic_energy": "N 100%", "motion": "stretches Ti–N"}, {"frequency_cm-1": 700, "symmetry": "Ag", "relative_intensity": null, "raman_active": true, "kinetic_energy": "N 100%", "motion": "stretches Zr–N"}]}}, "structure": {"cell": {"a": 5.369, "b": 3.12, "c": 5.392, "beta": 109.52}, "sites": [["Mg", "1a", 0, 0, 0], ["Mg", "1f", 0, 0.5, 0.5], ["Zr", "1e", 0.5, 0.5, 0], ["Ti", "1g", 0.5, 0, 0.5], ["N", "2m", 0.2637, 0, 0.7444], ["N", "2n", 0.2678, 0.5, 0.2653]], "relaxed_in": "r²SCAN", "starting_structure": "a calculated one from the Alexandria database"}, "ground_state": {"method": "r²SCAN", "program": "dft", "energy_above_hull_meV_per_atom": 39, "magnetic_order": "none"}, "notes_on_the_results": {"notes": ["The mode at 190i cm⁻¹ would give the strongest line if its frequency were real. The second strongest line, at 62 cm⁻¹, is 88% as strong as the strongest, so a small error could make them change places. No line or strength counts as a value, since the structure is unstable.", "The Born charges, as means over directions and each element's atoms, are 2.29 for Mg, 5.39 for Zr, 5.55 for Ti and −3.88 for N. A line's dipole needn't follow from the mean Born charges, since their principal values run from 1.53 to 3.15 for Mg, from 2.84 to 7.19 for Zr, from 3.06 to 7.29 for Ti and from −4.67 to −2.99 for N.", "An imaginary frequency means that in r²SCAN the crystal would distort along that vibration. Moving the atoms along the vibration at 190i cm⁻¹ would lower the space group to P2.", "The remaining notes are on the crystal's structure and ground state.", "At its size, the gap in r²SCAN is typically 20 to 40% too narrow, by our tests, and can be under half the real one."]}, "run_times": {"this_property": ["r²SCAN DFPT Γ-point phonons, permittivity and Born charges with their ground state (8 atoms, 250 k-points, further k-points of its own for the field's response): 73 s on 16 vCPUs (Intel Xeon)."]}}